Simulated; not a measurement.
{"formula": "Rb2Cu3CrF12", "space_group": "C2/m", "property": "magnetic ground state among collinear orders", "method": {"name": "r²SCAN+U (U = 1 eV on Cr)", "program": "dft", "known_error": "On oxides and halides with a U in our tests, it told rightly whether a magnet has a net moment or is an antiferromagnet in 158 of 184, missed measured ordered moments by 0.3 μB on average, and gave an order to 10 of 11 that really have none. Its competing phases and elements may have used any of our builds. Put on one zero, their energies agreed within 0.13 meV per atom in nine of ten, but about one magnetic run in fifty ended in another state."}, "notes": ["The moments are spins alone, and a site's is that within a sphere whose radius is about 0.4 of its atom's shortest bond.", "A label such as Cu2 counts that element's sites, in the structure's order.", "The polarisation is averaged over about 0.1 eV."], "caution": "Some of these results are doubtful; see the notes after them.", "structure": {"cell": {"a": 12.094, "b": 7.209, "c": 7.381, "beta": 124.91}, "sites": [["Rb", "4i", 0.3812, 0, 0.6448], ["Cu", "2a", 0, 0, 0], ["Cu", "4e", 0.25, 0.25, 0], ["Cr", "2c", 0, 0, 0.5], ["F", "4i", 0.0898, 0, 0.3591], ["F", "4i", 0.3238, 0, 0.0615], ["F", "8j", 0.1185, 0.1956, 0.6838], ["F", "8j", 0.1267, 0.192, 0.0706]], "relaxed_in": "r²SCAN+U (U = 1 eV on Cr)", "starting_structure": "a calculated one from the Alexandria database"}, "values": {"magnetic_order": "ferrimagnetic", "kind_of_order_is_decided_in_this_method": true, "net_moment_μB_per_formula_unit": 1.0, "magnetisation_T": 0.044, "site_moments_μB": {"Cu2": -1.0, "Cu1": 0.71, "Cr": 2.33, "F3": -0.05, "F2": -0.12, "F4": -0.04}, "spin_polarisation_at_fermi_level_percent": 58, "whole_band_gap_of_the_insulating_spin_eV": 1.37, "list_of_orders_from_another_structure_or_filling": [{"order": "the ground state's order (spins opposed in 2/3 of the Cu–Cu pairs at 3.55 Å, 2/3 of the Cr–Cu pairs at 3.65 Å and 2/3 of the Cu–Cu pairs at 6.15 Å)", "energy_meV_per_magnetic_atom": -20}, {"order": "spins opposed in 2/3 of the Cu–Cu pairs at 3.55 Å, 1/3 of the Cr–Cu pairs at 3.65 Å and 2/3 of the Cu–Cu pairs at 6.15 Å", "energy_meV_per_magnetic_atom": -15.6}, {"order": "spins opposed in 2/3 of the Cu–Cu pairs at 3.55 Å, 2/3 of the Cr–Cu pairs at 3.65 Å and 1/3 of the Cu–Cu pairs at 6.15 Å", "energy_meV_per_magnetic_atom": -13.9}, {"order": "Cr opposed to Cu (spins opposed in none of the Cu–Cu pairs at 3.55 Å, all of the Cr–Cu pairs at 3.65 Å and none of the Cu–Cu pairs at 6.15 Å)", "energy_meV_per_magnetic_atom": -11.6}, {"order": "parallel spins", "energy_meV_per_magnetic_atom": 0}]}, "ground_state": {"method": "r²SCAN+U", "program": "dft", "energy_above_hull_meV_per_atom": 6}, "notes_on_the_results": {"notes": ["By their coarse meshes of k-points, the list's energies can be several meV off.", "The runs in the list of orders had another structure, spin state or filling of the orbitals than the ground state, so their energies don't measure the coupling of its spins.", "The crystal's relaxation began in space group R-3m with 18 atoms in the primitive cell, and didn't keep that symmetry.", "Spins are opposed in all of the Cu1–Cu2 pairs at 3.52 Å and in none of the Cu2–Cu2 pairs at 3.60 Å.", "This is the lowest state found from 15 collinear starts. The list's distances and energies, per Cu or Cr atom, are from rougher runs with fewer k-points, on the structure to which parallel spins first relaxed. With the two compared states relaxed and with the full k-points, this state lies 33 meV per Cu or Cr atom below parallel spins. Started afresh on this state's own structure, with no atom moved, parallel spins lie 39 meV per Cu or Cr atom above it. The list leaves out further states, from −13.8 up.", "Parallel spins gain 8.3 meV per Cu or Cr atom on leaving the crystal's symmetry, under which the electrons share a degenerate level's orbitals equally. That comes from filling some of those orbitals rather than others, together with the distortion, and mostly from the filling if the atoms hardly move. The comparison of the orders allows for it.", "The electrons with a U may settle in several states, and this is the lowest that a search found in this cell.", "It is a half-metal, with its gap in the minority spin. The polarisation's average reaches an edge of that gap, so the polarisation isn't a half-metal's 100% in the other spin, and the crystal may only be near one.", "The crystal comes out as a metal with its U, which suits insulators: a U favours moments, and an order of charges or orbitals that would open a gap can be missed."]}}